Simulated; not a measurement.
{"formula": "La2RhIrAs2O2", "space_group": "P-4m2", "property": "plasma frequency and Fermi velocity", "method": {"name": "r²SCAN", "program": "The DFT code and BoltzTraP2 26.3.1", "known_error": "In our tests on 28 metals, its plasma frequencies missed the measured ones by 13% in the median and were mostly too high, most of all in the magnets Fe and FeSn, at 1.7 and 2.6 times the measured."}, "notes": ["BoltzTraP2 interpolated the bands from 858 irreducible k-points. The sums over the Fermi surface are at 300 K, without spin–orbit coupling. The plasma frequency is Drude's, unscreened. All electrons are taken to have one mean free path λ, which isn't calculated. Correlations that make electrons heavier are left out."], "structure": {"cell": {"a": 4.091, "c": 8.684}, "sites": [["La", "2g", 0, 0.5, 0.36], ["Rh", "1a", 0, 0, 0], ["Ir", "1b", 0.5, 0.5, 0], ["As", "2g", 0, 0.5, 0.8435], ["O", "1c", 0.5, 0.5, 0.5], ["O", "1d", 0, 0, 0.5]], "relaxed_in": "r²SCAN", "starting_structure": "a calculated one from the Open Quantum Materials Database"}, "values": {"plasma_frequency_eV": 3.15, "rms_fermi_velocity_1e5_m_per_s": 4.31, "resistivity_times_mean_free_path_1e-16_ohm_m2": 23.1, "lowest_plasma_frequency_eV": 0.5, "highest_plasma_frequency_eV": 3.84, "resistivity_times_mean_free_path_along_best_axis_1e-16_ohm_m2": 15.6, "resistivity_times_mean_free_path_along_worst_axis_1e-16_ohm_m2": 661}, "ground_state": {"method": "r²SCAN", "program": "dft", "energy_above_hull_meV_per_atom": 0, "magnetic_order": "none"}, "notes_on_the_results": {"notes": ["The plasma frequency is 3.84 eV in the ab plane and 0.50 along c, with a root mean square of 3.15. On their own k-mesh, these sums have 0.37 states per eV and atom at the Fermi level.", "The resistivity times λ is 15.6 × 10⁻¹⁶ Ω m² in the ab plane and 661 along c, with a harmonic mean of 23.1."]}, "run_times": {"this_property": ["r²SCAN single point with band energies, 2 runs (8 atoms, 294 k-points): 20 s (bands at 60 k-points) and 28 s (bands at 147 k-points) on 4 vCPUs (AMD EPYC).", "r²SCAN single point with band energies, 5 runs (8 atoms, 294 k-points): from 11 s (bands at 320 k-points) to 30 s (bands at 858 k-points) on 16 vCPUs (AMD EPYC), summing to 90 s.", "BoltzTraP2, band interpolation and Boltzmann transport, 4 runs (8 atoms, 4 bands): from 3 s (60 irreducible k-points) to 8 s (858 irreducible k-points) on 4 vCPUs (AMD EPYC), summing to 19 s.", "Together these used 28 vCPU-minutes."]}}